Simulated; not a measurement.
{"formula": "Sr8InBi5", "space_group": "I-4", "property": "electric field gradients and quadrupole couplings", "method": {"name": "r²SCAN+rVV10", "program": "dft", "known_error": "In our tests on 74 crystals, none a known magnet or with a U, 83 quadrupole couplings lay typically 10% from the measured ones, but small ones can be far off, and in four salts with nearly degenerate d orbitals Fe's Mössbauer splittings were mostly 1.6 to 3 times too large."}, "notes": ["The gradients are for atoms at rest. Vzz is the tensor's principal value of largest size. A coupling is the size of eQVzz/h, for the isotope's tabulated quadrupole moment Q (Stone, IAEA, INDC(NDS)-0833, 2021, and for Bi arXiv:2503.19488). A site's number counts its element's sites in the structure's order. The gradients are calculated with harder PAW data than usual, which can change the gradients at elements other than Bi by about a tenth.", "Spin–orbit coupling is left out, which can move the gradients at and beside In and Bi. In our tests it moved some heavy elements' by next to nothing, and Bi's in Bi₂Se₃ by over half.", "The gradients are those of the magnetic state, whose order, uneven filling of the orbitals or slight distortion can give a site a gradient or an asymmetry that the structure's symmetry forbids. Where it makes a site's atoms differ, the largest is given. An NQR line leaves out the hyperfine field of that order, which would split it.", "The remaining notes are on the crystal's structure and ground state.", "r²SCAN+rVV10 can give a metal moments that are too large, or that the real one lacks, and can choose the wrong order."], "caution": "Some of these results are doubtful; see the notes after them.", "structure": {"cell": {"a": 10.161, "c": 10.093}, "sites": [["Sr", "8g", 0.0749, 0.1838, 0.3131], ["Sr", "8g", 0.0739, 0.3327, 0.9499], ["In", "2a", 0, 0, 0], ["Bi", "2c", 0, 0.5, 0.25], ["Bi", "8g", 0.131, 0.2505, 0.6324]], "relaxed_in": "r²SCAN+rVV10", "starting_structure": "a calculated one from the Alexandria database"}, "values": {"sites": {"Sr1": {"Vzz_1e21_V_per_m2": 1.99, "asymmetry": 0.69, "isotope": "87Sr", "quadrupole_coupling_size_MHz": 14.7, "highest_NQR_line_MHz": 2.35}, "Sr2": {"Vzz_1e21_V_per_m2": 3.48, "asymmetry": 0.85, "isotope": "87Sr", "quadrupole_coupling_size_MHz": 25.6, "highest_NQR_line_MHz": 4.01}, "In": {"Vzz_1e21_V_per_m2": 2.75, "asymmetry": 0.0, "isotope": "115In", "quadrupole_coupling_size_MHz": 51.3, "highest_NQR_line_MHz": 8.55}, "Bi1": {"Vzz_1e21_V_per_m2": 12.0, "asymmetry": 0.0, "Vzz_axis": "along c", "isotope": "209Bi", "quadrupole_coupling_size_MHz": 122, "highest_NQR_line_MHz": 20.4}, "Bi2": {"Vzz_1e21_V_per_m2": 26.2, "asymmetry": 0.59, "Vzz_axis": "at 78° to its shortest bond (to Sr)", "isotope": "209Bi", "quadrupole_coupling_size_MHz": 267, "highest_NQR_line_MHz": 43.3}}}, "ground_state": {"method": "r²SCAN+rVV10", "program": "dft", "energy_above_hull_meV_per_atom": 70, "magnetic_order": "ferromagnetic"}, "notes_on_the_results": {"notes": ["By Löwdin's projections, Bi1's p orbital along the axis of Vzz holds 1.30 electrons, and the two across it 1.33 each on average; Bi2's p orbital along the axis of Vzz holds 1.25 electrons, and the two across it 1.33 each on average. These counts move charge from anions to cations, so they compare only between sites with like neighbours, and to about 0.03 electron. In our tests an imbalance of under 0.2 electron followed the gradient poorly.", "At Sr1, Sr2 and In, a coarser mesh of k-points may change the gradient by up to a quarter, or by 0.04 × 10²¹ V/m² where it is small.", "Where the asymmetry is near 1, Vzz's sign and axis say little."]}, "run_times": {"this_property": ["r²SCAN+rVV10 single point with electric field gradients, 2 runs (14 atoms, spin-polarised, 800 eV cutoff): 7.4 min (192 k-points) and 22 min (500 k-points) on 16 vCPUs (Intel Xeon).", "r²SCAN+rVV10 single point (14 atoms, 256 k-points, spin-polarised): 2.4 min on 16 vCPUs (Intel Xeon).", "Together these used 8.6 vCPU-hours."]}}